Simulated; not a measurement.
{"material": "amorphous SiO₂/largely crystalline HfO₂ with an oxide layer of 50% Mg and 50% Sm", "family": "dipole layers between amorphous silica and largely crystalline hafnia", "design": {"dopant": "Mg", "codopant": "Sm", "share": 50}, "added_cations_1e14_per_cm2": {"Mg": 3.63, "Sm": 3.63}, "method": "Learned potentials made this structure. NEP89 quenched the two films, and PET-MAD relaxed them, and then, with every mass set to 25 u, melted the middle of the stack at 5000 K, held it at 3200 K for 4.5 ps, cooled it to 1400 K in 9 ps and then to 100 K, and relaxed it. r²SCAN in our DFT code at 500 eV (PAW, Γ point, dipole correction) then relaxed it for up to 12 steps, towards 0.12 eV/Å. Atoms tagged 0 stayed where the potentials put them, and those tagged 2 moved as one body. The undoped stacks' and crystalline oxides' values were calculated beforehand in our DFT code, with the same PAW files. A threshold shift is the vacuum step of a blank, which is the same stack with a layer of HfO₂, less this stack's. The learned potential is poor for open 4f shells, so it melted Y in place of Sm, and only the DFT relaxation tells the two apart. There Sm is trivalent, with its 4f electrons held in the core, so their levels are left out of the gap.", "check_against_measurements": "This method missed its check: for six elements, differences between mean shifts were 0.32 V off, where 0.25 was allowed and predicting no change gives 0.44. That supports a large change's direction, and not its size. The other quantities are unchecked. No measured shift was compared for Sm.", "limits": "There is no silicon channel, gate metal or fixed charge, and the layer was put at the interface by hand. The potentials have no explicit long-range electrostatics. PET-MAD's energies favour large dipoles more than r²SCAN's do, so it probably exaggerates differences between layers. The slab's free faces can set its gap. The melt's height is fixed by an assumed volume for each oxide, which the added thickness mostly repeats.", "note": "This is one small glass. Its step scatters from glass to glass by 0.6 to 1.2 V, depending on the layer, so only the mean of many is a prediction. A state's shares are as our DFT code divides it among the atoms, and another division would give other shares.", "caution": "Some of these results are doubtful; see the notes after them.", "zero_of_the_shifts": "The blank only adds HfO₂ to HfO₂, which should shift nothing, yet its vacuum step lies 0.26 ± 0.05 V from that of the stack with no layer, for an unknown cause. So the zero of these shifts is unsure by about that much, and those from the blank were mostly more negative than the measured ones.", "threshold_shift_of_all_cells_V": {"mean": -0.436, "standard_error": 0.072, "cells": 128, "mean_from_the_stack_with_no_layer": -0.172}, "r2SCAN": {"vacuum_step_hafnia_less_silica_eV": -1.292, "slab_gap_eV": 3.561, "highest_filled_state_shares": {"Si": 0.04, "O": 0.95, "Hf": 0.0, "Sm": 0.0, "Mg": 0.02}, "lowest_empty_state_shares": {"Si": 0.0, "O": 0.39, "Hf": 0.61, "Sm": 0.0, "Mg": 0.0}, "threshold_shift_V": -0.8, "largest_force_left_eV_per_angstrom": 0.043, "dopants": {"Mg": {"effective_coordination_number": 4.32, "oxygen_bond_angstrom": 2.071, "share_of_its_oxygens_on_Si": 0.56, "share_of_its_oxygens_on_Hf": 0.62}, "Sm": {"effective_coordination_number": 5.48, "oxygen_bond_angstrom": 2.343, "share_of_its_oxygens_on_Si": 0.73, "share_of_its_oxygens_on_Hf": 0.45}}, "Si_O_Si_bridges": 39, "oxygens_on_one_Si": 18, "O_O_bonds": 0}, "structure_from_the_learned_potentials": {"cell_angstrom": [10.5, 10.5, 29.0], "elements": "Si O Si Si Si O O O O Si O O Si O O O O O Si O O Si O O Si Si O Si O Si O O O O Si O O Si O Si O O O Si Si O Si Si Si O Si O O O Si O O O O O O O O Si O O O O O Si O O O Hf Hf Hf Hf Hf Hf O Hf O Hf O O O O O Hf Hf O O O O Hf O O O Hf O O O O O Hf O O O O Hf Hf Hf Hf O O O O O O O O Hf O Hf O O O Hf O O O O Hf O O O O Hf O Hf O O Hf O Sm Sm O Mg O Mg Mg O O O Sm O Mg O O O Sm O", "tags": "111101100011101111100011001001100010010001111001001111000110010000110111121221211111212122211222211112121211212212112211112112211122112222221222111111111111111111", "positions_angstrom": [[7.611, 0.259, 16.341], [8.725, 1.259, 9.984], [7.351, 8.901, 12.084], [2.34, 7.385, 9.71], [8.864, 7.868, 6.575], [0.572, 4.32, 12.275], [2.703, 4.632, 14.093], [5.533, 2.681, 6.913], [7.373, 4.471, 6.273], [2.384, 2.802, 9.128], [0.097, 10.48, 13.721], [9.267, 3.861, 10.521], [7.444, 5.789, 14.932], [10.433, 10.126, 8.803], [1.946, 8.724, 10.761], [0.036, 1.754, 11.918], [9.693, 7.876, 10.321], [3.358, 1.745, 9.934], [8.281, 7.483, 9.674], [9.747, 3.645, 5.624], [7.304, 3.575, 8.717], [9.928, 2.061, 6.004], [5.741, 3.748, 13.726], [0.694, 7.74, 12.922], [4.35, 5.27, 9.033], [6.373, 3.944, 7.423], [2.045, 6.391, 11.007], [0.784, 9.171, 7.791], [3.167, 4.187, 8.913], [1.209, 4.189, 13.852], [7.338, 2.616, 12.077], [6.188, 0.344, 5.894], [8.029, 0.079, 7.739], [1.421, 7.861, 8.477], [0.092, 3.219, 11.177], [2.064, 2.247, 7.665], [4.922, 0.519, 8.246], [10.411, 1.587, 13.595], [10.311, 8.581, 6.654], [8.949, 4.845, 6.405], [3.718, 6.763, 9.112], [3.464, 8.095, 12.717], [5.919, 8.878, 12.782], [8.517, 4.52, 9.26], [4.639, 0.739, 9.856], [1.906, 10.106, 7.108], [2.13, 1.106, 6.532], [7.466, 1.377, 11.092], [5.07, 1.144, 6.746], [5.334, 5.141, 7.764], [4.41, 9.45, 12.499], [8.674, 8.382, 12.884], [6.069, 1.316, 10.308], [7.911, 4.285, 15.521], [7.746, 10.481, 6.133], [3.649, 1.097, 5.948], [9.071, 6.394, 5.9], [5.158, 4.938, 10.392], [1.057, 2.578, 14.224], [9.815, 1.931, 7.633], [0.899, 1.515, 5.533], [4.364, 10.017, 10.928], [9.45, 4.824, 7.962], [9.256, 0.728, 8.572], [8.181, 7.773, 8.06], [7.981, 8.925, 5.694], [7.951, 5.899, 9.869], [7.87, 10.467, 11.86], [8.751, 1.072, 5.416], [2.066, 7.653, 12.076], [7.174, 8.277, 10.577], [1.042, 2.999, 9.93], [10.099, 8.585, 18.683], [6.998, 9.223, 23.154], [5.32, 7.611, 18.112], [8.748, 6.639, 22.056], [5.246, 1.388, 22.053], [3.482, 5.122, 19.356], [5.246, 6.637, 22.057], [3.775, 4.004, 17.543], [7.014, 4.867, 19.494], [8.516, 9.427, 16.42], [8.974, 2.372, 18.231], [4.807, 8.895, 16.738], [1.745, 0.018, 23.524], [8.887, 3.779, 19.787], [0.001, 5.231, 21.576], [1.643, 6.422, 19.883], [10.498, 9.226, 23.155], [1.746, 6.638, 22.06], [10.494, 10.48, 21.571], [1.805, 1.128, 19.984], [1.816, 3.907, 19.456], [3.495, 10.475, 21.569], [10.498, 3.974, 23.157], [6.998, 2.5, 21.765], [1.745, 2.824, 23.581], [5.226, 6.404, 19.924], [8.636, 7.372, 17.899], [4.972, 9.136, 19.505], [8.748, 6.347, 19.802], [8.748, 8.075, 23.582], [1.1, 8.247, 16.198], [5.246, 0.016, 23.526], [6.76, 10.255, 19.504], [10.498, 7.756, 21.765], [7.074, 3.235, 18.19], [5.15, 3.906, 19.66], [8.745, 0.017, 23.53], [3.495, 0.012, 19.439], [8.748, 1.388, 22.055], [3.498, 9.224, 23.154], [0.186, 10.318, 19.442], [1.747, 8.078, 23.584], [5.263, 1.204, 19.861], [7.235, 8.546, 18.695], [6.999, 10.474, 21.57], [3.496, 7.75, 21.768], [6.905, 6.154, 17.924], [6.532, 0.478, 17.611], [8.404, 1.67, 16.42], [5.152, 2.575, 18.054], [10.497, 2.508, 21.762], [7.146, 2.608, 14.558], [10.442, 6.18, 17.74], [6.998, 7.75, 21.766], [8.744, 5.266, 23.527], [1.501, 7.593, 17.97], [8.675, 0.79, 19.731], [0.154, 1.116, 18.009], [5.247, 2.824, 23.579], [3.493, 5.223, 21.574], [0.062, 4.955, 19.436], [3.514, 1.189, 17.77], [6.995, 5.224, 21.571], [3.496, 2.501, 21.766], [5.245, 5.265, 23.529], [3.496, 3.972, 23.157], [8.749, 2.825, 23.583], [1.744, 1.39, 22.052], [3.415, 6.702, 17.949], [5.247, 8.075, 23.58], [6.997, 3.972, 23.155], [1.747, 5.267, 23.536], [9.992, 8.673, 14.912], [4.604, 0.224, 15.683], [0.142, 5.204, 14.52], [6.195, 4.335, 11.906], [4.019, 10.499, 13.63], [1.713, 2.392, 18.208], [9.699, 6.118, 12.909], [5.394, 2.496, 15.999], [6.736, 0.455, 14.976], [9.002, 2.145, 13.997], [4.458, 4.52, 15.309], [7.82, 5.766, 13.345], [9.774, 4.92, 16.193], [10.379, 3.665, 17.644], [8.606, 6.745, 15.787], [5.928, 6.124, 15.347], [10.252, 9.547, 11.55], [2.008, 9.258, 19.003]]}, "structure_after_r2SCAN": {"cell_angstrom": [10.5, 10.5, 29.0], "elements": "Si O Si Si Si O O O O Si O O Si O O O O O Si O O Si O O Si Si O Si O Si O O O O Si O O Si O Si O O O Si Si O Si Si Si O Si O O O Si O O O O O O O O Si O O O O O Si O O O Hf Hf Hf Hf Hf Hf O Hf O Hf O O O O O Hf Hf O O O O Hf O O O Hf O O O O O Hf O O O O Hf Hf Hf Hf O O O O O O O O Hf O Hf O O O Hf O O O O Hf O O O O Hf O Hf O O Hf O Sm Sm O Mg O Mg Mg O O O Sm O Mg O O O Sm O", "tags": "111101100011101111100011001001100010010001111001001111000110010000110111121221211111212122211222211112121211212212112211112112211122112222221222111111111111111111", "positions_angstrom": [[7.287, 0.382, 16.136], [8.714, 1.223, 9.992], [7.321, 8.966, 12.032], [2.349, 7.391, 9.695], [8.864, 7.868, 6.575], [0.473, 4.457, 12.126], [2.524, 4.999, 13.815], [5.533, 2.681, 6.913], [7.373, 4.471, 6.273], [2.384, 2.802, 9.128], [0.088, 10.671, 13.706], [9.198, 3.832, 10.465], [7.292, 5.942, 14.656], [10.433, 10.126, 8.803], [1.989, 8.73, 10.732], [0.008, 1.859, 11.885], [9.693, 7.801, 10.359], [3.322, 1.713, 9.934], [8.281, 7.492, 9.668], [9.747, 3.645, 5.624], [7.304, 3.575, 8.717], [9.928, 2.061, 6.004], [5.63, 3.879, 13.54], [0.692, 7.859, 12.859], [4.35, 5.27, 9.033], [6.373, 3.944, 7.423], [1.991, 6.391, 10.964], [0.784, 9.171, 7.791], [3.167, 4.187, 8.913], [1.064, 4.428, 13.689], [7.32, 2.677, 12.051], [6.188, 0.344, 5.894], [8.029, 0.079, 7.739], [1.421, 7.861, 8.477], [0.055, 3.288, 11.103], [2.064, 2.247, 7.665], [4.922, 0.519, 8.246], [10.365, 1.771, 13.56], [10.311, 8.581, 6.654], [8.949, 4.845, 6.405], [3.718, 6.763, 9.112], [3.512, 7.991, 12.616], [5.888, 8.907, 12.722], [8.488, 4.546, 9.235], [4.625, 0.728, 9.834], [1.906, 10.106, 7.108], [2.13, 1.106, 6.532], [7.43, 1.422, 11.086], [5.07, 1.144, 6.746], [5.334, 5.141, 7.764], [4.37, 9.389, 12.343], [8.653, 8.422, 12.801], [6.026, 1.343, 10.326], [7.712, 4.453, 15.3], [7.746, 10.481, 6.133], [3.649, 1.097, 5.948], [9.071, 6.394, 5.9], [5.181, 4.984, 10.367], [1.004, 2.82, 14.143], [9.815, 1.931, 7.633], [0.899, 1.515, 5.533], [4.391, 9.905, 10.761], [9.45, 4.824, 7.962], [9.256, 0.728, 8.572], [8.181, 7.773, 8.06], [7.981, 8.925, 5.694], [7.912, 5.914, 9.862], [7.816, 10.534, 11.886], [8.751, 1.072, 5.416], [2.06, 7.632, 12.049], [7.188, 8.359, 10.515], [1.017, 3.033, 9.875], [9.811, 8.765, 18.377], [6.674, 9.398, 22.909], [5.027, 7.775, 17.914], [8.424, 6.814, 21.81], [4.921, 1.562, 21.808], [3.183, 5.259, 19.131], [4.922, 6.811, 21.812], [3.452, 4.132, 17.336], [6.694, 5.039, 19.254], [8.184, 9.55, 16.258], [8.666, 2.543, 18.023], [4.578, 8.981, 16.472], [1.42, 0.193, 23.279], [8.582, 3.952, 19.562], [-0.323, 5.405, 21.331], [1.331, 6.581, 19.666], [10.173, 9.401, 22.91], [1.422, 6.812, 21.815], [10.169, 10.654, 21.326], [1.476, 1.314, 19.735], [1.501, 4.075, 19.236], [3.17, 10.65, 21.324], [10.173, 4.148, 22.912], [6.674, 2.675, 21.52], [1.42, 2.999, 23.336], [4.936, 6.556, 19.7], [8.321, 7.537, 17.673], [4.642, 9.318, 19.254], [8.434, 6.523, 19.551], [8.424, 8.25, 23.337], [1.121, 8.43, 16.029], [4.922, 0.191, 23.281], [6.43, 10.414, 19.27], [10.174, 7.931, 21.52], [6.771, 3.404, 17.971], [4.848, 4.063, 19.432], [8.42, 0.191, 23.285], [3.164, 0.204, 19.214], [8.424, 1.563, 21.81], [3.173, 9.398, 22.908], [-0.128, 10.487, 19.195], [1.422, 8.252, 23.339], [4.94, 1.375, 19.621], [6.937, 8.694, 18.521], [6.674, 10.648, 21.324], [3.172, 7.924, 21.523], [6.584, 6.312, 17.66], [6.18, 0.604, 17.374], [8.072, 1.794, 16.245], [4.851, 2.723, 17.816], [10.172, 2.682, 21.517], [7.006, 2.719, 14.366], [10.163, 6.359, 17.509], [6.673, 7.925, 21.521], [8.419, 5.44, 23.282], [1.24, 7.748, 17.81], [8.358, 0.963, 19.482], [-0.153, 1.267, 17.752], [4.922, 2.999, 23.334], [3.169, 5.398, 21.328], [-0.244, 5.124, 19.205], [3.192, 1.344, 17.53], [6.67, 5.399, 21.326], [3.172, 2.676, 21.521], [4.92, 5.44, 23.284], [3.171, 4.147, 22.912], [8.424, 2.999, 23.338], [1.42, 1.564, 21.806], [3.141, 6.845, 17.758], [4.923, 8.25, 23.335], [6.673, 4.146, 22.91], [1.422, 5.442, 23.291], [9.881, 8.828, 14.853], [4.258, 0.358, 15.433], [-0.044, 5.406, 14.332], [6.313, 4.599, 11.861], [3.804, 10.509, 13.312], [1.405, 2.578, 17.946], [9.564, 6.388, 12.651], [5.161, 2.648, 15.796], [6.491, 0.591, 14.731], [8.96, 2.315, 13.972], [4.29, 4.757, 15.09], [7.688, 5.85, 13.06], [9.547, 5.085, 15.976], [10.088, 3.822, 17.427], [8.407, 6.89, 15.55], [5.789, 6.366, 14.976], [10.312, 9.689, 11.475], [1.692, 9.42, 18.838]]}, "notes_on_the_results": {"known_limit": "Where our DFT code holds a lanthanide's 4f shell in the core, it uses pslibrary's PAW files with an added f projector. That projector was set by agreement with VASP, so a repeat in VASP isn't wholly independent. "}, "run_times": ["melt and quench of 2 cells with the learned potential PET-MAD, 64 runs (162 atoms): 2,073 to 5,385 s each on 4 vCPUs (AMD EPYC, Intel Xeon).", "r²SCAN relaxation in our DFT code, 128 runs (162 atoms): 126 to 837 s each on 16 vCPUs (AMD EPYC, Intel Xeon).", "HSE06 single point in our DFT code, 4 runs (162 atoms): 454 to 574 s each on 16 vCPUs (AMD EPYC)."]}